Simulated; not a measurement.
{"formula": "V4WIr5", "space_group": "P4/mmm", "property": "magnetic moments under pressure", "method": {"name": "r²SCAN, from cells of slightly less and more volume with the shape and atoms relaxed, at 0 K", "program": "dft", "known_error": "In our tests of r²SCAN on three strongly magnetic metals, the net moment's fall with pressure was within 12% of the measured one in two of them, but three times too small in YFe₂, and in 29 crystals whose d ln m/d ln V was 1 or more, another meta-GGA found no magnetic order in half, and typically differed by a factor of two in the rest."}, "notes": ["The values leave out spin–orbit coupling."], "caution": "Some of these results are doubtful; see the notes after them.", "structure": {"cell": {"a": 2.752, "c": 18.408}, "sites": [["V", "2g", 0, 0, 0.2048], ["V", "2g", 0, 0, 0.4016], ["W", "1a", 0, 0, 0], ["Ir", "1d", 0.5, 0.5, 0.5], ["Ir", "2h", 0.5, 0.5, 0.1057], ["Ir", "2h", 0.5, 0.5, 0.3042]], "relaxed_in": "r²SCAN", "starting_structure": "a calculated one from the Alexandria database"}, "values": {"log_moment_slope_with_log_volume": null, "hydrostatic_bulk_modulus_GPa": 275}, "ground_state": {"method": "r²SCAN", "program": "dft", "energy_above_hull_meV_per_atom": 44, "magnetic_order": "ferromagnetic", "kind_of_order_is_decided_in_this_method": false}, "notes_on_the_results": {"notes": ["With 2% less and more volume (steps of 0.02 in ln V), and the shape and atoms relaxed, in the same magnetic order, the pressure changes by +5.28 and −5.71 GPa, which is a bulk modulus of 275 GPa. Each 1% of volume changes a by 0.39% and c by 0.22%.", "The moments are lost when squeezed, so no slope is given. From the squeezed cell to the stretched one, the integral of the spin density's size is 0.000, 0.186 and 0.211 μB per atom.", "Its elastic constants didn't settle whether the structure is mechanically stable, and these results are for it with its symmetry kept.", "The remaining notes are on the crystal's structure and ground state.", "The magnetic order is undecided, since the lowest states are too close to rank with confidence. DFT often gives a metal weak moments that the real one lacks, so this one's may not be real."]}, "run_times": {"this_property": ["r²SCAN relaxation in a fixed cell, 9 runs (10 atoms, 676 k-points, spin-polarised): from 14 s (1 step) to 42 s (4 steps) on 16 vCPUs, summing to 3.8 min."]}}